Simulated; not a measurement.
{"formula": "AgSb5O13", "space_group": "Cmcm", "property": "Mössbauer parameters", "of": {"nucleus": "121Sb"}, "method": {"name": "r²SCAN", "program": "dft", "known_error": "In our tests its isomer shifts missed 16 measured ones by 0.5 mm/s on average, and its quadrupole couplings missed 83 measured ones of various elements, three of them Sb's, by 10% in the median."}, "notes": ["The parameters are for atoms at rest. Velocities are for the γ ray of 37.13 keV. The coupling is eQVzz, for the ground level's tabulated quadrupole moment Q of −543 mb (Stone, IAEA, INDC(NDS)-0833, 2021). A site's number counts its element's sites in the structure's order.", "The isomer shift is against InSb, from the density at the nucleus by a straight line that is fitted to the measured shifts of 16 sites. In our tests that line put InSb itself at +0.47 mm/s, and not at zero. How well it ranks similar crystals hasn't been tested.", "Spin–orbit coupling is left out, which can move the gradients at and beside Sb. In our tests it moved some heavy elements' by next to nothing, and Bi's in Bi₂Se₃ by over half.", "The remaining notes are on the crystal's structure and ground state.", "r²SCAN puts Cu's and Ag's filled d levels too high, so such a compound's gap is typically 0.8 to 1.5 eV too narrow, and can close.", "With spin–orbit coupling a gap in r²SCAN is usually too narrow, so it needn't be nearer the real one than the gap without."], "caution": "The crystal's structure or ground state is in some doubt; see the notes after the results.", "values": {"sites": {"Sb1": {"isomer_shift_mm_per_s": 7.6, "quadrupole_coupling_mm_per_s": 10.67, "Vzz_1e21_V_per_m2": -24.3, "asymmetry": 0.19, "Vzz_axis": "towards a neighbouring O"}, "Sb2": {"isomer_shift_mm_per_s": 8.57, "quadrupole_coupling_mm_per_s": -3.41, "Vzz_1e21_V_per_m2": 7.78, "asymmetry": 0.57, "Vzz_axis": "along c"}, "Sb3": {"isomer_shift_mm_per_s": 8.16, "quadrupole_coupling_mm_per_s": -2.83, "Vzz_1e21_V_per_m2": 6.46, "asymmetry": 0.24, "Vzz_axis": "at 58° to its shortest bond (to O)"}}, "mean_isomer_shift_mm_per_s": 8.21}, "structure": {"cell": {"a": 6.605, "b": 8.915, "c": 16.584}, "sites": [["Ag", "4c", 0, 0.1311, 0.25], ["Sb", "4a", 0, 0, 0], ["Sb", "8f", 0, 0.232, 0.6395], ["Sb", "8f", 0, 0.3853, 0.0794], ["O", "4c", 0, 0.8266, 0.25], ["O", "8e", 0.3105, 0, 0], ["O", "8f", 0, 0.0138, 0.6148], ["O", "8f", 0, 0.2261, 0.5103], ["O", "8f", 0, 0.4466, 0.6526], ["O", "16h", 0.2023, 0.27, 0.1352]], "relaxed_in": "r²SCAN", "starting_structure": "a guess, made by putting other elements into another crystal's structure, and relaxing or resizing it with learned potentials"}, "ground_state": {"method": "r²SCAN", "program": "dft", "energy_above_hull_meV_per_atom": 0, "magnetic_order": "none"}, "notes_on_the_results": {"notes": ["By Löwdin's projections, Sb1's valence shell holds 1.00 s and 1.74 p electrons, of which the p orbital along the axis of Vzz holds 0.58 electrons, and the two across it 0.58 each on average; Sb2's valence shell holds 0.96 s and 1.73 p electrons, of which the p orbital along the axis of Vzz holds 0.58 electrons, and the two across it 0.58 each on average; Sb3's valence shell holds 0.99 s and 1.74 p electrons, of which the p orbital along the axis of Vzz holds 0.57 electrons, and the two across it 0.59 each on average. These counts move charge from anions to cations, so they compare only between sites with like neighbours, and to about 0.03 electron. In our tests an imbalance of under 0.2 electron followed the gradient poorly. In a few test crystals an s electron was worth about −19 mm/s of shift, and a p electron +1.", "The remaining notes are on the crystal's structure and ground state.", "The ground state's band edges weren't searched for again with spin–orbit coupling, so its gap with that may be too wide."]}, "run_times": {"this_property": ["r²SCAN single point with electric field gradients (38 atoms, 96 k-points): 15 s on 16 vCPUs (AMD EPYC).", "r²SCAN single point (38 atoms, 96 k-points): 27 s on 16 vCPUs (AMD EPYC).", "Together these used 11 vCPU-minutes."]}}